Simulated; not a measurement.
{"material": "amorphous SiO₂/largely crystalline HfO₂ with an oxide layer of 50% Rb and 50% Zr", "family": "dipole layers between amorphous silica and largely crystalline hafnia", "design": {"dopant": "Rb", "codopant": "Zr", "share": 50}, "added_cations_1e14_per_cm2": {"Rb": 3.63, "Zr": 3.63}, "method": "Learned potentials made this structure. NEP89 quenched the two films, and PET-MAD relaxed them, and then, with every mass set to 25 u, melted the middle of the stack at 5000 K, held it at 3200 K for 4.5 ps, cooled it to 1400 K in 9 ps and then to 100 K, and relaxed it. r²SCAN at 500 eV (PAW, Γ point, dipole correction) then relaxed it for up to 12 steps, towards 0.12 eV/Å. Atoms tagged 0 stayed where the potentials put them, and those tagged 2 moved as one body. The undoped stacks' and crystalline oxides' values were calculated beforehand in the DFT code, with the same PAW files. A threshold shift is the vacuum step of a blank, which is the same stack with a layer of HfO₂, less this stack's.", "check_against_measurements": "This method missed its check: for six elements, differences between mean shifts were 0.32 V off, where 0.25 was allowed and predicting no change gives 0.44. That supports a large change's direction, and not its size. The other quantities are unchecked. No measured shift was compared for Rb. No measured shift was compared for Zr.", "limits": "There is no silicon channel, gate metal or fixed charge, and the layer was put at the interface by hand. The potentials have no explicit long-range electrostatics. PET-MAD's energies favour large dipoles more than r²SCAN's do, so it probably exaggerates differences between layers. The slab's free faces can set its gap. The melt's height is fixed by an assumed volume for each oxide, which the added thickness mostly repeats.", "note": "This is one small glass. Its step scatters from glass to glass by 0.6 to 1.2 V, depending on the layer, so only the mean of many is a prediction. A state's shares are as the DFT code divides it among the atoms, and another division would give other shares.", "zero_of_the_shifts": "The blank only adds HfO₂ to HfO₂, which should shift nothing, yet its vacuum step lies 0.26 ± 0.05 V from that of the stack with no layer, for an unknown cause. So the zero of these shifts is unsure by about that much, and those from the blank were mostly more negative than the measured ones.", "threshold_shift_of_all_cells_V": {"mean": -1.13, "standard_error": 0.084, "cells": 127, "mean_from_the_stack_with_no_layer": -0.869}, "r2SCAN": {"vacuum_step_hafnia_less_silica_eV": 0.394, "slab_gap_eV": 3.547, "highest_filled_state_shares": {"Si": 0.01, "O": 0.94, "Hf": 0.04, "Rb": 0.0, "Zr": 0.02}, "lowest_empty_state_shares": {"Si": 0.26, "O": 0.69, "Hf": 0.0, "Rb": 0.05, "Zr": 0.0}, "threshold_shift_V": -2.235, "largest_force_left_eV_per_angstrom": 1.378, "dopants": {"Rb": {"effective_coordination_number": 5.31, "oxygen_bond_angstrom": 2.826, "share_of_its_oxygens_on_Si": 0.78, "share_of_its_oxygens_on_Hf": 0.22}, "Zr": {"effective_coordination_number": 5.26, "oxygen_bond_angstrom": 2.075, "share_of_its_oxygens_on_Si": 0.25, "share_of_its_oxygens_on_Hf": 0.7}}, "Si_O_Si_bridges": 44, "oxygens_on_one_Si": 8, "O_O_bonds": 0}, "structure_from_the_learned_potentials": {"cell_angstrom": [10.5, 10.5, 30.0], "elements": "Si O O O O Si Si O O O Si O Si O O Si Si O Si Si O O O O O O O Si O O Si O O O O O O O Si O Si Si O O Si O Si O O O O Si O O O O Si O O O Si O O Si O O Si O O Si Si Si O O O O Hf O O Hf Hf O O O O O Hf O O O O O Hf O O O Hf O O O O O O Hf O O Hf Hf Hf O O O O O Hf O O Hf Hf Hf O O Hf O O Hf O O O O Hf Hf O O Hf O Hf O Hf Hf O Hf Hf O Rb O Rb Rb O Zr O Zr Zr O O O O Rb O O O Zr", "tags": "111110100100100011010101010011010011110010011010100100100001111001011011112111211211121112121122212211112122121221111112222221212122112222122222111111111111111111", "positions_angstrom": [[7.851, 2.463, 15.1], [6.724, 7.791, 12.487], [2.041, 8.433, 11.33], [9.049, 8.727, 13.471], [9.376, 1.99, 15.331], [1.683, 9.349, 6.222], [9.262, 6.73, 9.948], [3.358, 4.165, 8.818], [4.925, 0.256, 5.98], [8.707, 7.82, 10.983], [9.61, 0.079, 6.407], [5.833, 0.377, 8.447], [3.582, 1.977, 11.8], [0.012, 7.313, 9.099], [5.95, 8.423, 5.65], [5.747, 9.278, 8.717], [8.136, 2.721, 10.27], [3.005, 3.283, 12.612], [7.364, 8.308, 6.495], [6.586, 1.318, 12.352], [2.105, 6.207, 8.066], [0.62, 4.189, 12.556], [8.967, 1.576, 6.229], [10.269, 9.874, 15.464], [4.511, 8.769, 7.771], [5.627, 8.945, 10.269], [7.072, 8.589, 8.078], [4.584, 9.181, 6.177], [7.61, 1.382, 11.111], [2.878, 0.534, 12.105], [1.116, 0.447, 8.527], [5.143, 2.05, 12.179], [8.209, 4.13, 6.919], [3.106, 8.949, 5.499], [8.416, 6.208, 13.378], [2.725, 5.977, 12.507], [7.144, 3.913, 10.488], [6.082, 10.259, 12.581], [8.014, 2.541, 7.151], [8.266, 6.064, 8.819], [8.334, 7.604, 12.582], [0.682, 6.831, 7.694], [0.907, 7.991, 6.616], [0.668, 10.015, 12.87], [5.695, 8.848, 11.888], [1.533, 2.036, 8.512], [0.055, 9.044, 14.097], [8.243, 2.182, 8.723], [1.441, 4.79, 10.199], [2.145, 10.183, 7.534], [6.48, 2.259, 6.743], [1.66, 10.015, 11.603], [10.131, 0.107, 7.964], [10.202, 5.732, 7.038], [7.255, 2.068, 13.6], [7.892, 6.78, 6.325], [8.597, 5.654, 7.269], [3.987, 2.076, 7.552], [8.492, 9.428, 6.087], [9.644, 5.565, 10.947], [2.09, 4.58, 13.101], [3.592, 6.526, 10.232], [9.757, 3.007, 10.615], [5.31, 1.259, 7.184], [0.48, 10.253, 5.528], [3.524, 2.075, 10.193], [3.064, 2.584, 8.75], [1.186, 0.002, 10.106], [4.312, 8.131, 12.348], [2.675, 5.5, 9.385], [3.115, 7.286, 11.659], [0.108, 4.303, 11.04], [7.641, 4.05, 15.313], [9.504, 0.501, 18.474], [1.973, 9.289, 22.687], [9.711, 6.782, 16.031], [6.998, 9.299, 18.952], [2.075, 5.5, 18.982], [8.972, 9.289, 22.686], [3.622, 9.428, 19.277], [1.94, 6.818, 20.414], [3.724, 8.963, 24.5], [7.063, 7.9, 20.464], [6.276, 6.671, 15.79], [7.29, 2.686, 20.699], [1.969, 1.317, 22.486], [7.26, 4.156, 19.29], [8.918, 3.07, 18.758], [3.809, 5.367, 20.818], [5.472, 4.038, 22.686], [3.707, 0.14, 20.874], [8.973, 4.041, 22.689], [5.393, 6.775, 20.4], [1.978, 2.991, 18.735], [3.722, 1.27, 24.44], [0.222, 6.522, 24.45], [3.724, 10.402, 22.969], [0.226, 2.727, 20.514], [7.223, 6.521, 24.445], [1.974, 4.041, 22.684], [0.224, 7.962, 20.716], [5.312, 0.122, 18.85], [0.193, 0.188, 20.824], [1.958, 1.642, 20.32], [0.225, 3.711, 24.499], [7.334, 0.165, 20.532], [5.472, 7.817, 24.076], [0.222, 10.404, 22.97], [3.681, 4.114, 19.047], [7.221, 3.711, 24.501], [2.029, 0.228, 18.845], [0.222, 8.965, 24.499], [8.97, 1.317, 22.489], [0.185, 5.461, 20.761], [1.229, 6.29, 15.855], [5.616, 5.562, 18.803], [3.733, 2.624, 20.547], [5.509, 1.57, 20.317], [8.944, 6.887, 20.36], [8.972, 7.817, 24.076], [8.974, 6.568, 22.492], [3.724, 6.521, 24.448], [5.472, 2.566, 24.075], [5.47, 1.316, 22.489], [0.222, 1.271, 24.442], [0.226, 4.314, 18.928], [7.221, 8.962, 24.5], [3.716, 7.956, 20.679], [5.47, 6.564, 22.492], [7.108, 1.44, 16.113], [8.973, 2.566, 24.075], [1.972, 7.818, 24.079], [5.57, 3.02, 18.88], [7.185, 5.411, 20.885], [0.223, 5.156, 22.976], [5.474, 9.288, 22.683], [3.724, 5.155, 22.974], [7.223, 1.27, 24.446], [9.041, 1.627, 20.261], [7.223, 5.153, 22.974], [1.971, 6.568, 22.495], [1.973, 2.566, 24.071], [7.224, 10.404, 22.972], [3.722, 3.712, 24.499], [1.601, 2.373, 15.988], [0.984, 7.759, 14.33], [5.301, 9.818, 15.492], [5.933, 4.816, 12.773], [1.933, 8.238, 18.857], [8.119, 5.994, 15.364], [8.847, 5.568, 18.865], [8.854, 0.345, 16.548], [4.704, 6.389, 17.009], [1.98, 4.821, 14.659], [5.169, 8.086, 18.524], [0.535, 4.785, 17.032], [8.978, 8.455, 18.98], [5.788, 5.16, 8.57], [3.973, 4.59, 17.087], [2.99, 7.153, 16.384], [7.468, 9.501, 17.039], [0.273, 9.403, 19.26]]}, "structure_after_r2SCAN": {"cell_angstrom": [10.5, 10.5, 30.0], "elements": "Si O O O O Si Si O O O Si O Si O O Si Si O Si Si O O O O O O O Si O O Si O O O O O O O Si O Si Si O O Si O Si O O O O Si O O O O Si O O O Si O O Si O O Si O O Si Si Si O O O O Hf O O Hf Hf O O O O O Hf O O O O O Hf O O O Hf O O O O O O Hf O O Hf Hf Hf O O O O O Hf O O Hf Hf Hf O O Hf O O Hf O O O O Hf Hf O O Hf O Hf O Hf Hf O Hf Hf O Rb O Rb Rb O Zr O Zr Zr O O O O Rb O O O Zr", "tags": "111110100100100011010101010011010011110010011010100100100001111001011011112111211211121112121122212211112122121221111112222221212122112222122222111111111111111111", "positions_angstrom": [[7.88, 2.141, 14.878], [6.908, 7.578, 12.488], [2.251, 8.375, 11.239], [9.142, 8.707, 13.603], [9.278, 1.367, 14.71], [1.683, 9.349, 6.222], [9.313, 6.656, 9.986], [3.358, 4.165, 8.818], [4.925, 0.256, 5.98], [8.92, 7.7, 11.119], [9.61, 0.079, 6.407], [5.833, 0.377, 8.447], [3.64, 1.883, 11.752], [0.012, 7.313, 9.099], [5.95, 8.423, 5.65], [5.747, 9.278, 8.717], [8.258, 2.528, 10.32], [3.164, 3.181, 12.629], [7.364, 8.308, 6.495], [6.657, 1.11, 12.185], [2.105, 6.207, 8.066], [0.747, 3.97, 12.46], [8.967, 1.576, 6.229], [10.703, 9.628, 15.437], [4.511, 8.769, 7.771], [5.674, 8.838, 10.259], [7.072, 8.589, 8.078], [4.584, 9.181, 6.177], [7.759, 1.097, 11.012], [2.914, 0.462, 12.089], [1.116, 0.447, 8.527], [5.224, 1.801, 11.904], [8.209, 4.13, 6.919], [3.106, 8.949, 5.499], [8.871, 6.092, 13.494], [2.796, 5.851, 12.448], [7.262, 3.638, 10.734], [6.218, 10.062, 12.538], [8.014, 2.541, 7.151], [8.266, 6.064, 8.819], [8.527, 7.451, 12.745], [0.682, 6.831, 7.694], [0.907, 7.991, 6.616], [0.791, 9.799, 12.812], [5.86, 8.628, 11.883], [1.533, 2.036, 8.512], [0.282, 8.798, 14.053], [8.243, 2.182, 8.723], [1.454, 4.765, 10.159], [2.145, 10.183, 7.534], [6.48, 2.259, 6.743], [1.753, 9.904, 11.54], [10.131, 0.107, 7.964], [10.202, 5.732, 7.038], [7.136, 1.963, 13.424], [7.892, 6.78, 6.325], [8.597, 5.654, 7.269], [3.987, 2.076, 7.552], [8.492, 9.428, 6.087], [9.662, 5.382, 10.837], [2.173, 4.474, 13.072], [3.669, 6.458, 10.208], [9.869, 2.846, 10.57], [5.31, 1.259, 7.184], [0.48, 10.253, 5.528], [3.478, 2.025, 10.165], [3.064, 2.584, 8.75], [1.229, -0.061, 10.081], [4.479, 7.918, 12.374], [2.675, 5.5, 9.385], [3.24, 7.175, 11.66], [0.164, 4.177, 10.986], [7.85, 3.674, 15.249], [9.187, -0.158, 17.687], [1.754, 8.551, 21.748], [10.061, 6.933, 16.311], [6.796, 8.649, 18.145], [1.886, 4.994, 17.711], [8.752, 8.551, 21.747], [3.416, 8.722, 18.307], [1.732, 6.104, 19.416], [3.504, 8.225, 23.561], [6.878, 7.224, 19.722], [6.642, 5.916, 15.425], [7.046, 1.977, 19.739], [1.75, 0.578, 21.547], [7.027, 3.441, 18.345], [8.79, 2.486, 17.967], [3.469, 4.688, 19.818], [5.253, 3.3, 21.747], [3.48, -0.572, 19.928], [8.754, 3.303, 21.75], [5.196, 6.152, 19.555], [1.756, 2.398, 17.783], [3.503, 0.532, 23.501], [0.002, 5.784, 23.512], [3.505, 9.664, 22.03], [0.067, 1.989, 19.66], [7.004, 5.783, 23.506], [1.754, 3.303, 21.745], [0.056, 7.24, 19.675], [5.059, -0.534, 17.93], [0.003, -0.578, 19.866], [1.77, 0.915, 19.412], [0.006, 2.973, 23.56], [7.048, -0.524, 19.726], [5.253, 7.079, 23.137], [0.002, 9.666, 22.031], [3.56, 3.474, 18.047], [7.002, 2.973, 23.562], [1.847, -0.464, 17.919], [0.002, 8.227, 23.56], [8.751, 0.579, 21.55], [0.002, 4.737, 19.724], [1.413, 6.184, 15.894], [5.398, 4.856, 18.057], [3.513, 1.952, 19.577], [5.271, 0.876, 19.405], [8.696, 6.239, 19.47], [8.752, 7.079, 23.138], [8.754, 5.83, 21.553], [3.505, 5.783, 23.509], [5.253, 1.828, 23.136], [5.251, 0.578, 21.55], [0.003, 0.533, 23.503], [0.052, 3.548, 18.033], [7.001, 8.224, 23.561], [3.436, 7.269, 19.724], [5.251, 5.826, 21.553], [7.112, 1.093, 15.847], [8.753, 1.828, 23.136], [1.752, 7.08, 23.141], [5.328, 2.327, 17.927], [7.035, 4.68, 19.962], [0.004, 4.418, 22.038], [5.254, 8.55, 21.745], [3.504, 4.417, 22.036], [7.004, 0.532, 23.508], [8.84, 0.936, 19.42], [7.004, 4.415, 22.035], [1.752, 5.83, 21.556], [1.753, 1.828, 23.133], [7.004, 9.666, 22.034], [3.503, 2.974, 23.561], [1.3, 1.826, 15.009], [1.112, 7.435, 14.147], [4.915, 10.142, 15.077], [6.284, 4.66, 13.042], [1.728, 7.505, 17.782], [8.754, 5.534, 15.603], [8.408, 5.058, 17.84], [8.65, -0.345, 15.772], [4.919, 5.85, 16.257], [1.974, 4.666, 14.612], [5.14, 7.415, 17.835], [-0.14, 4.358, 16.186], [8.677, 7.847, 18.197], [5.901, 4.859, 8.993], [4.062, 4.045, 16.166], [3.399, 6.972, 15.749], [7.163, 8.936, 16.203], [0.053, 8.688, 18.188]]}, "run_times": ["melt and quench of 2 cells with the learned potential PET-MAD, 64 runs (162 atoms): 2,123 to 4,220 s each on 4 vCPUs (AMD EPYC, Intel Xeon).", "r²SCAN relaxation, 127 runs (162 atoms): 100 to 1,238 s each on 16 vCPUs (AMD EPYC, Intel Xeon).", "HSE06 single point, 4 runs (162 atoms): 411 to 592 s each on 16 vCPUs (AMD EPYC)."]}